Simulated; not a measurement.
{"material": "amorphous SiO₂/largely crystalline HfO₂ with an oxide layer of 75% Lu and 25% P", "family": "dipole layers between amorphous silica and largely crystalline hafnia", "design": {"dopant": "Lu", "codopant": "P", "share": 25}, "added_cations_1e14_per_cm2": {"Lu": 5.44, "P": 1.81}, "method": "Learned potentials made this structure. NEP89 quenched the two films, and PET-MAD relaxed them, and then, with every mass set to 25 u, melted the middle of the stack at 5000 K, held it at 3200 K for 4.5 ps, cooled it to 1400 K in 9 ps and then to 100 K, and relaxed it. r²SCAN at 500 eV (PAW, Γ point, dipole correction) then relaxed it for up to 12 steps, towards 0.12 eV/Å. Atoms tagged 0 stayed where the potentials put them, and those tagged 2 moved as one body. The undoped stacks' and crystalline oxides' values were calculated beforehand in the DFT code, with the same PAW files. A threshold shift is the vacuum step of a blank, which is the same stack with a layer of HfO₂, less this stack's. In trials with P alone, no chain of bonds joined the silica to the hafnia in 3 of 16 cells. The shift of such a cell is that of two separate faces with the oxide between them, and not of a bonded gate stack.", "check_against_measurements": "This method missed its check: for six elements, differences between mean shifts were 0.32 V off, where 0.25 was allowed and predicting no change gives 0.44. That supports a large change's direction, and not its size. The other quantities are unchecked. No measured shift was compared for Lu. No measured shift was compared for P.", "limits": "There is no silicon channel, gate metal or fixed charge, and the layer was put at the interface by hand. The potentials have no explicit long-range electrostatics. PET-MAD's energies favour large dipoles more than r²SCAN's do, so it probably exaggerates differences between layers. The slab's free faces can set its gap. The melt's height is fixed by an assumed volume for each oxide, which the added thickness mostly repeats.", "note": "This is one small glass. Its step scatters from glass to glass by 0.6 to 1.2 V, depending on the layer, so only the mean of many is a prediction. A state's shares are as the DFT code divides it among the atoms, and another division would give other shares.", "zero_of_the_shifts": "The blank only adds HfO₂ to HfO₂, which should shift nothing, yet its vacuum step lies 0.26 ± 0.05 V from that of the stack with no layer, for an unknown cause. So the zero of these shifts is unsure by about that much, and those from the blank were mostly more negative than the measured ones.", "threshold_shift_of_all_cells_V": {"mean": -0.301, "standard_error": 0.088, "cells": 125, "mean_from_the_stack_with_no_layer": -0.046}, "r2SCAN": {"vacuum_step_hafnia_less_silica_eV": -1.235, "slab_gap_eV": 4.335, "highest_filled_state_shares": {"O": 0.93, "Si": 0.0, "Hf": 0.01, "Lu": 0.05, "P": 0.01}, "lowest_empty_state_shares": {"O": 0.39, "Si": 0.0, "Hf": 0.61, "Lu": 0.0, "P": 0.0}, "threshold_shift_V": -0.383, "largest_force_left_eV_per_angstrom": 0.119, "dopants": {"Lu": {"effective_coordination_number": 5.09, "oxygen_bond_angstrom": 2.215, "share_of_its_oxygens_on_Si": 0.29, "share_of_its_oxygens_on_Hf": 0.62}, "P": {"effective_coordination_number": 3.94, "oxygen_bond_angstrom": 1.54, "share_of_its_oxygens_on_Si": 0.25, "share_of_its_oxygens_on_Hf": 0.38}}, "Si_O_Si_bridges": 44, "oxygens_on_one_Si": 8, "O_O_bonds": 0}, "structure_from_the_learned_potentials": {"cell_angstrom": [10.5, 10.5, 30.0], "elements": "O O O O O O Si Si O Si Si O Si Si O O O Si O O O O O Si O Si O O O O O O Si O O Si Si Si O Si O O O O Si O O O Si O O Si Si Si O Si O O O Si O Si O O O Si O O O Si O O O Hf O Hf O O Hf O O O O O Hf Hf O O O O O O Hf O Hf O O O O Hf O O O O O O Hf Hf Hf Hf O O Hf O O O Hf Hf O O O Hf O O O Hf Hf Hf O Hf O O O Hf Hf O O Hf O O O O O Hf Lu Lu Lu O O O P O O O Lu O Lu Lu O P O O O O O O", "tags": "0100101101011100000011111000011001011101100101010000111000100011111111112112211222121222121121121111222111121211222221222121222221211211121121111111111111111111111111", "positions_angstrom": [[6.141, 8.973, 7.724], [0.993, 2.994, 13.226], [9.391, 1.949, 9.484], [10.166, 5.298, 6.678], [0.341, 7.626, 10.328], [6.963, 2.756, 8.837], [8.348, 3.214, 9.615], [0.43, 0.724, 15.737], [1.742, 6.793, 5.906], [4.809, 8.936, 10.846], [8.683, 5.002, 7.284], [0.821, 0.618, 11.96], [0.527, 3.565, 14.675], [3.435, 10.272, 16.099], [5.403, 3.307, 6.879], [3.148, 7.397, 8.083], [1.824, 9.548, 8.408], [3.17, 6.574, 6.678], [3.683, 3.306, 8.857], [4.172, 9.455, 9.474], [6.136, 9.705, 11.282], [0.686, 2.321, 15.706], [1.848, 9.395, 13.618], [3.781, 3.321, 10.522], [4.887, 7.35, 10.652], [0.199, 6.823, 6.429], [8.494, 9.266, 7.0], [4.538, 7.1, 5.95], [6.724, 8.22, 5.429], [3.047, 1.224, 13.09], [2.329, 2.705, 10.998], [7.877, 6.436, 7.063], [0.592, 8.653, 8.994], [3.985, 4.922, 10.912], [10.077, 9.801, 9.478], [9.029, 0.421, 9.946], [9.633, 7.556, 11.461], [7.594, 9.56, 11.967], [7.638, 0.006, 9.239], [7.834, 5.013, 11.92], [5.214, 4.945, 18.936], [3.407, 5.007, 6.93], [8.854, 4.558, 8.858], [10.192, 8.558, 12.648], [5.357, 8.448, 6.368], [3.476, 6.16, 15.878], [4.016, 9.436, 6.71], [3.795, 9.297, 12.047], [8.147, 7.855, 6.218], [7.968, 3.675, 6.599], [6.979, 1.038, 6.891], [7.304, 10.127, 7.712], [3.257, 10.103, 13.296], [5.214, 5.818, 10.325], [7.49, 9.563, 13.559], [4.506, 4.257, 7.846], [0.11, 7.644, 7.831], [5.345, 5.358, 8.759], [8.201, 8.255, 11.16], [3.329, 9.028, 8.158], [9.567, 7.525, 5.45], [6.842, 2.643, 7.227], [8.249, 3.603, 11.184], [10.223, 0.217, 14.299], [3.729, 8.959, 16.965], [0.435, 9.923, 13.04], [4.936, 2.621, 11.41], [4.153, 10.003, 14.645], [6.667, 5.618, 10.985], [1.773, 1.928, 12.286], [9.15, 6.042, 11.947], [10.336, 5.338, 17.234], [10.41, 3.542, 24.569], [3.44, 9.102, 19.146], [5.168, 10.255, 19.0], [10.408, 10.232, 23.044], [5.159, 9.114, 22.756], [6.903, 5.223, 20.916], [5.199, 6.452, 20.411], [5.158, 6.392, 22.557], [5.159, 3.863, 22.747], [6.907, 3.543, 24.566], [5.595, 2.966, 15.847], [8.658, 9.118, 22.751], [5.203, 1.187, 20.42], [6.908, 4.981, 23.037], [10.411, 6.348, 24.509], [10.406, 1.099, 24.52], [6.773, 2.459, 20.482], [1.658, 9.113, 22.752], [10.467, 7.824, 20.666], [3.42, 5.173, 20.84], [1.658, 7.64, 24.141], [3.413, 10.455, 20.903], [3.343, 4.005, 19.077], [8.659, 3.868, 22.755], [9.768, 0.306, 16.734], [5.071, 7.612, 18.669], [7.076, 4.582, 13.317], [6.932, 9.13, 18.931], [5.166, 1.142, 22.56], [8.658, 6.395, 22.554], [3.406, 8.788, 24.571], [6.882, 10.452, 20.949], [1.757, 7.939, 18.691], [8.734, 8.011, 18.84], [7.679, 3.928, 15.426], [1.658, 2.394, 24.145], [7.072, 3.912, 19.106], [5.158, 7.642, 24.144], [1.383, 2.903, 19.223], [8.465, 5.479, 18.934], [10.411, 4.979, 23.038], [3.409, 6.346, 24.513], [1.663, 6.39, 22.555], [10.407, 8.79, 24.568], [3.408, 10.227, 23.043], [8.691, 6.784, 20.497], [6.908, 6.349, 24.512], [6.909, 8.791, 24.569], [8.66, 1.147, 22.56], [1.786, 1.25, 20.369], [1.66, 3.86, 22.751], [6.857, 7.768, 20.506], [3.41, 3.54, 24.568], [3.41, 4.978, 23.038], [8.658, 7.645, 24.139], [5.16, 2.395, 24.142], [3.411, 1.098, 24.512], [8.535, 1.221, 20.455], [1.655, 1.14, 22.562], [1.84, 5.422, 18.842], [1.879, 10.497, 18.845], [6.909, 10.233, 23.044], [10.403, 4.307, 18.957], [10.431, 0.426, 20.788], [3.592, 2.446, 20.33], [8.659, 2.394, 24.146], [7.843, 3.433, 17.301], [9.068, 2.955, 19.61], [6.913, 1.1, 24.52], [10.392, 8.024, 16.698], [7.41, 2.119, 14.376], [1.641, 6.751, 20.461], [1.439, 6.678, 16.967], [5.374, 7.24, 16.607], [7.948, 0.244, 15.222], [3.453, 7.744, 20.66], [3.924, 4.121, 14.36], [6.458, 0.735, 16.692], [5.443, 1.843, 16.868], [3.224, 3.933, 16.906], [1.631, 4.743, 15.151], [5.393, 2.418, 18.314], [5.565, 2.979, 13.376], [4.015, 1.189, 16.677], [10.395, 9.393, 18.432], [8.671, 6.8, 17.079], [9.565, 4.185, 14.75], [3.185, 4.657, 15.557], [8.411, 0.023, 18.902], [7.029, 8.501, 16.959], [1.845, 0.008, 15.992], [10.451, 5.255, 20.775], [6.958, 5.799, 16.064], [8.614, 0.293, 11.52]]}, "structure_after_r2SCAN": {"cell_angstrom": [10.5, 10.5, 30.0], "elements": "O O O O O O Si Si O Si Si O Si Si O O O Si O O O O O Si O Si O O O O O O Si O O Si Si Si O Si O O O O Si O O O Si O O Si Si Si O Si O O O Si O Si O O O Si O O O Si O O O Hf O Hf O O Hf O O O O O Hf Hf O O O O O O Hf O Hf O O O O Hf O O O O O O Hf Hf Hf Hf O O Hf O O O Hf Hf O O O Hf O O O Hf Hf Hf O Hf O O O Hf Hf O O Hf O O O O O Hf Lu Lu Lu O O O P O O O Lu O Lu Lu O P O O O O O O", "tags": "0100101101011100000011111000011001011101100101010000111000100011111111112112211222121222121121121111222111121211222221222121222221211211121121111111111111111111111111", "positions_angstrom": [[6.141, 8.973, 7.724], [1.102, 2.844, 13.175], [9.391, 1.949, 9.484], [10.166, 5.298, 6.678], [0.394, 7.617, 10.314], [6.963, 2.756, 8.837], [8.354, 3.206, 9.601], [0.636, 0.628, 15.678], [1.742, 6.793, 5.906], [4.867, 8.883, 10.796], [8.683, 5.002, 7.284], [0.929, 0.482, 11.884], [0.703, 3.458, 14.618], [3.637, 10.137, 16.01], [5.403, 3.307, 6.879], [3.148, 7.397, 8.083], [1.824, 9.548, 8.408], [3.17, 6.574, 6.678], [3.683, 3.306, 8.857], [4.172, 9.455, 9.474], [6.187, 9.649, 11.264], [0.844, 2.235, 15.68], [1.951, 9.257, 13.569], [3.851, 3.261, 10.51], [4.944, 7.308, 10.583], [0.199, 6.823, 6.429], [8.494, 9.266, 7.0], [4.538, 7.1, 5.95], [6.724, 8.22, 5.429], [3.146, 1.094, 13.026], [2.418, 2.606, 10.963], [7.877, 6.436, 7.063], [0.592, 8.653, 8.994], [4.063, 4.849, 10.944], [10.077, 9.801, 9.478], [9.031, 0.419, 9.942], [9.688, 7.503, 11.44], [7.654, 9.487, 11.93], [7.638, 0.006, 9.239], [7.888, 4.971, 11.907], [5.497, 4.753, 18.792], [3.407, 5.007, 6.93], [8.854, 4.558, 8.858], [10.241, 8.482, 12.644], [5.357, 8.448, 6.368], [3.761, 5.988, 15.688], [4.016, 9.436, 6.71], [3.848, 9.156, 11.999], [8.147, 7.855, 6.218], [7.968, 3.675, 6.599], [6.979, 1.038, 6.891], [7.304, 10.127, 7.712], [3.353, 9.979, 13.243], [5.26, 5.767, 10.335], [7.587, 9.411, 13.521], [4.506, 4.257, 7.846], [0.11, 7.644, 7.831], [5.345, 5.358, 8.759], [8.272, 8.21, 11.097], [3.329, 9.028, 8.158], [9.567, 7.525, 5.45], [6.842, 2.643, 7.227], [8.275, 3.562, 11.171], [10.391, 0.154, 14.246], [3.955, 8.803, 16.834], [0.554, 9.816, 12.994], [5.04, 2.525, 11.313], [4.316, 9.884, 14.539], [6.716, 5.587, 10.992], [1.876, 1.793, 12.227], [9.2, 5.997, 11.934], [10.623, 5.144, 17.099], [10.709, 3.299, 24.41], [3.724, 8.884, 19.013], [5.452, 10.047, 18.853], [10.707, 9.99, 22.884], [5.458, 8.871, 22.597], [7.201, 4.983, 20.764], [5.488, 6.236, 20.255], [5.457, 6.149, 22.398], [5.458, 3.62, 22.588], [7.205, 3.3, 24.407], [5.801, 2.812, 15.727], [8.957, 8.875, 22.592], [5.487, 0.961, 20.278], [7.207, 4.738, 22.878], [10.71, 6.106, 24.35], [10.705, 0.856, 24.361], [7.062, 2.218, 20.321], [1.956, 8.87, 22.593], [10.754, 7.579, 20.509], [3.71, 4.928, 20.692], [1.956, 7.397, 23.981], [3.702, 10.215, 20.75], [3.633, 3.776, 18.937], [8.958, 3.624, 22.596], [10.019, 0.147, 16.688], [5.373, 7.42, 18.511], [7.167, 4.483, 13.295], [7.211, 8.907, 18.814], [5.465, 0.898, 22.4], [8.957, 6.152, 22.395], [3.704, 8.546, 24.412], [7.172, 10.211, 20.791], [2.046, 7.721, 18.561], [9.002, 7.784, 18.69], [7.878, 3.755, 15.315], [1.957, 2.15, 23.986], [7.351, 3.7, 18.975], [5.457, 7.399, 23.984], [1.676, 2.678, 19.078], [8.752, 5.251, 18.776], [10.71, 4.736, 22.878], [3.708, 6.103, 24.354], [1.962, 6.147, 22.396], [10.706, 8.547, 24.408], [3.707, 9.984, 22.883], [8.982, 6.544, 20.341], [7.207, 6.106, 24.352], [7.208, 8.548, 24.41], [8.958, 0.904, 22.4], [2.078, 1.025, 20.211], [1.959, 3.617, 22.592], [7.143, 7.53, 20.372], [3.709, 3.297, 24.409], [3.708, 4.736, 22.879], [8.956, 7.402, 23.98], [5.459, 2.152, 23.982], [3.71, 0.855, 24.353], [8.827, 0.998, 20.299], [1.953, 0.897, 22.403], [2.135, 5.195, 18.692], [2.181, 10.286, 18.691], [7.208, 9.99, 22.885], [10.692, 4.075, 18.794], [10.723, 0.192, 20.621], [3.875, 2.213, 20.197], [8.958, 2.152, 23.987], [8.098, 3.218, 17.16], [9.351, 2.732, 19.456], [7.212, 0.857, 24.361], [10.681, 7.837, 16.55], [7.635, 1.936, 14.272], [1.934, 6.51, 20.308], [1.728, 6.476, 16.823], [5.658, 7.094, 16.436], [8.157, 0.057, 15.183], [3.755, 7.502, 20.51], [4.115, 3.917, 14.195], [6.651, 0.585, 16.59], [5.645, 1.695, 16.753], [3.471, 3.776, 16.748], [1.86, 4.604, 15.026], [5.605, 2.268, 18.193], [5.766, 2.773, 13.273], [4.219, 1.052, 16.58], [10.674, 9.18, 18.302], [8.961, 6.602, 16.914], [9.753, 4.108, 14.654], [3.423, 4.49, 15.4], [8.684, -0.204, 18.765], [7.318, 8.361, 16.786], [2.059, -0.078, 15.882], [10.744, 5.009, 20.619], [7.207, 5.634, 15.956], [8.629, 0.262, 11.513]]}, "run_times": ["melt and quench of 2 cells with the learned potential PET-MAD, 64 runs (166 atoms): 4,031 to 7,036 s each on 4 vCPUs (AMD EPYC).", "r²SCAN relaxation, 126 runs (166 atoms): 109 to 1,159 s each on 16 vCPUs (AMD EPYC, Intel Xeon).", "HSE06 single point, 4 runs (166 atoms): 487 to 1,197 s each on 16 vCPUs (AMD EPYC, Intel Xeon)."]}